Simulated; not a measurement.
{"film": "amorphous In–Ga–Sn oxide (In:Ga:Sn = 4:1:1)", "defect": "an oxygen vacancy", "series": "Oxygen vacancies in amorphous In–Ga–Sn oxide (In:Ga:Sn = 4:1:1), from site to site", "method": "Plane-wave PAW DFT in our DFT code, at the one k-point (¼, ¼, ¼) and at the film's own fixed lattice. r²SCAN found the structures, with the middle of a smooth cutoff at 330 eV in the searches and then at 540 eV. HSE06, DD-PBE0 and HISS are single points at those structures, at 510 eV. DD-PBE0 has 1/ε∞ = 0.254 of exact exchange, by the film's calculated ε∞, and HISS is a double range-separated hybrid. An even number of electrons was relaxed without spin, and then tested for a lower magnetic state in r²SCAN, but in the hybrids only at saddles with a narrow gap. \"HSE06, relaxed\" is no single point, but has each structure converged again in HSE06. At each charge DFT relaxed starting structures about the site, and for a full shell that stayed there a learned potential proposed more. The lowest form at the site was taken, which needn't be the lowest in the cell. Where hops were searched, it then settled, step by step, into any lower minimum that it reaches with its electrons kept, either over less than 0.2 eV or, if that minimum is no hop away, by a way no higher than its lowest hop. Values are for the settled form unless they say otherwise. A vacancy lies at that O site of the perfect film which is left over when all O are matched to those by the least movement, so it can move while trapped electrons stay on some of the same metals. An ionised one often settles at another site, and its main level then includes that move. Annealing, which wasn't done, would let an ionised one find lower sites and the glass close up further about it, and so raise its levels. Where no other start held two electrons, some moved metals or an O by 1 to 3 Å to make room for them, and how fast such a form arises is unknown. A formation energy has the Fermi level at the conduction edge, counts O from ½O₂ and H from ½H₂ at rest, and has Kumagai and Oba's correction for a charge's images. A level (q/q′) is the Fermi level at which those charges tie. Levels are counted from the same method's conduction edge in the perfect cell, with its atoms at rest, so a negative one is in the gap and a positive one in the band. That edge is at Γ, from a 2×2×2 mesh. Electrons that spread over more than a quarter of the atoms are the band's, and give no value. Atoms' shares and charges, lengths and harmonic wavenumbers are r²SCAN's. A free energy adds the ideal gas and three modes for each atom that comes or goes, and no other change in the film's vibrations or edges. To see whether the glass itself had relaxed, each full shell's form was undone, with any missing O put back in the best of up to 25 holes. A form one hop away wasn't, and may include such a gain. It's the end of one of the lowest few hops, and others may end lower. A metal counts as bonded to O and to H within 2.65 and 2.45 Å for In, 2.35 and 2.2 Å for Ga and 2.6 and 2.35 Å for Sn. A bond to O is broken or made if it passes that by 0.15 Å on both sides. Coordinates are in Å from the O, the vacant site, the H or the middle of two H.", "film's_making": "The film is modelled by 6 cubic and periodic cells of 155 atoms, with no surface and no hydrogen of their own. They're fully oxidised (In at +3, Ga at +3, Sn at +4), so no cation dopes them, and they have no carriers. A learned potential cooled each from a melt, at 30 K/ps from 1,900 to 700 K, at no pressure. Its cations began mixed at random, and cells so small can't show whether they would separate. r²SCAN relaxed the cells to zero pressure, though a cube keeps a shear stress, mostly of 1 to 2 GPa, and aged them: it put a vacancy (neutral, and +2) or a proton at each O, or a hydride beside each metal atom, relaxed, undid that and relaxed again, and kept forms that were over 0.04 eV lower with no O–O or metal–metal bond. A wider search can still find lower ones. A sputtered or ALD film isn't made so, and its structure may differ.", "known_errors": "A random sample of defects was repeated, across some tens of amorphous oxides of In or Sn with various other cations. At the same structures, 34 r²SCAN levels differed in VASP by 0.03 eV, and 70 formation energies by 0.05 (root mean squares; 2 and 4% of the gap). From each method's conduction edge, 136 levels lay on average 0.53 eV higher in r²SCAN than in the RPA with G₀W₀'s edge, and 0.38 higher in HSE06 (20 and 14% of G₀W₀'s gap). DD-PBE0's and HISS's differed from the RPA's by 2 and 4% of it (root mean squares), though their gaps are 19 and 23% wider. None of those was a one-electron level, or that of a hydroxyl's own search. The following tests are of the same methods in amorphous In–Ga–Zn oxides, and not in this film. At 34 sites r²SCAN's search was repeated with twice the effort and another seed. Of their 60 forms, 49 kept their energy within 0.05 eV. Seven came out lower, by up to 0.4 eV (about 30% of r²SCAN's gap), and four higher, by up to 0.75. Forms in five compositions were relaxed again in cells eight times as large, in r²SCAN at the lower cutoff and with no new search. Some bare vacancies then gave their electrons to the band, and fell by 0.4 to 1.5 eV (30% of r²SCAN's gap or more), so the small cell can hold forms that a film wouldn't. They were all three neutral ones whose filled level lay within 0.3 eV of the conduction edge, three of 13 from there to 0.7, and seven of nine at +1 within 0.6, but none of 13 deeper forms. With electrons kept at the defect, 39 levels moved by 0.05 eV (root mean square; 4% of that gap), and 81 formation energies by 0.06, but 20 others, in which more than five atoms move over 0.5 Å, by 0.18 (15%). Where the ionised vacancy barely stays at its site, how far it settles depends on the search. ", "lab_check": "Nothing that this method gives for defects in this film has been checked against measurements. Against six measured amorphous oxides with Sn or Mg, HSE06's gaps were on average 31% too narrow, and HISS's and DD-PBE0's 12 and 15% off (root mean squares). What follows is of the same method in oxides of In, Ga and Zn alone. We found no measured thermodynamic level or formation energy of this defect in an amorphous film, so those and their trends with composition are unchecked. In crystalline ZnO, each method makes the vacancy deep, with no stable +1 charge, as is observed. Its filled level's depth there was 32% (1.0 eV) less than its absorption peak's energy in HSE06, which misses our bar of 0.8 eV, and 9 to 11% less in DD-PBE0 and HISS. With no bar set, 53 neutral vacancies' filled levels in amorphous InGaZnO₄ were compared with the mean optical depths of states in two sorts of transistor, which were put down to vacancies only by comparison with DFT. On average HSE06's were 17 and 31% too shallow, DD-PBE0's 36 and 13% too deep, and HISS's within 15%. HSE06's gap of amorphous InGaZnO₄ is 21% under measured ones, and DD-PBE0's and HISS's are 8 to 9% over.", "cell": {"atoms": "In40 Ga10 Sn10 O95", "side_Å": 12.66, "film's_density_g/cm³": 6.61}, "site": "cell 5, site 76 (In3Ga), an O that was chosen at random, apart from its cell's others", "that_O_in_the_perfect_film": {"its_metals_(and_how_many_O_each_has)": "Ga at 1.91 Å (5 O), In at 2.20 Å (6 O), In at 2.23 Å (6 O), In at 2.38 Å (6 O)", "Bader_charge_e": -1.3, "electron's_potential_energy_over_the_mean_at_O_eV": -0.27, "atoms_within_3.5_Å_xyz": "O 0.00 0.00 0.00; Ga -1.75 -0.64 -0.44; In 1.56 0.10 -1.54; In 0.14 2.16 0.53; In 0.61 -1.44 1.79; O -1.37 -1.99 0.96; O 2.07 1.78 -0.36; O -2.59 0.87 -1.39; O 0.63 -1.73 -2.46; O 0.81 1.85 2.56; O -0.83 -0.61 3.10; O -3.14 -0.16 0.89; O 2.58 -0.58 2.01; O -0.49 3.05 -1.25; O 2.82 -1.57 -0.92; O -2.14 -1.72 -1.99; O -2.00 2.63 1.06"}, "cell's_gap_eV": {"r²SCAN": 1.15, "HSE06": 2.18, "DD-PBE0": 2.91, "HISS": 3.16, "HSE06, relaxed": 2.27}, "calculated_static_permittivity_in_the_correction": 15.8, "charges": [{"charge": "+2", "starting_structures": "30, of which 5 went to another place or bonding", "has_settled_at_another_O_site": {"its_metals_(and_how_many_O_each_has)": "Ga at 1.98 Å (5 O), Ga at 1.99 Å (5 O), In at 2.19 Å (5 O), In at 2.32 Å (6 O)", "Bader_charge_e": -1.32, "electron's_potential_energy_over_the_mean_at_O_eV": 0.22}, "from_the_chosen_site_Å": 3.27, "film's_change": {"furthest_move": "O by 2.66 Å", "move_over_0.5_Å": "7 O, 1 In and 1 Ga", "bonds_broken": "5 In–O and 3 Ga–O", "bonds_made": "6 In–O and 2 Ga–O"}, "atoms_within_3.5_Å_xyz": "O 0.62 0.55 -1.81; Ga -0.06 1.90 -0.82; O 1.39 -1.57 0.11; In 0.31 -1.27 2.07; O -1.78 1.74 -0.11; In -2.59 -0.21 0.13; Ga 1.90 -0.81 -1.61; O -1.67 -0.71 1.94; O -2.06 -0.64 -1.89; O 1.17 2.78 0.18; O 2.00 -0.23 2.43; O 3.33 0.22 -0.70; In -0.59 -0.41 -3.36", "formation_energy_eV": {"r²SCAN": 1.13, "HSE06": 1.04, "DD-PBE0": 1.69, "HISS": 1.85, "HSE06, relaxed": 1.09}, "of_which_the_images'_correction_in_r²SCAN_eV": 0.32, "formation_energy_at_the_chosen_site,_before_it_settles_eV": {"r²SCAN": 2.92, "HSE06": 2.9, "DD-PBE0": 3.55, "HISS": 3.83, "HSE06, relaxed": 2.95}}, {"charge": "+1", "starting_structures": "4, of which 4 gave electrons to the conduction band", "no_form": "r²SCAN found none here, and the hybrids weren't tried."}, {"charge": "0", "starting_structures": "35, of which 13 gave electrons to the conduction band", "trapped_electrons": {"of_the_highest_filled_level": "Ga with 3 O has 18% (and gains 0.65 e), In with 5 O has 14% (and gains 0.49 e)", "closest_of_those_metals": "Ga–In at 2.70 Å, against 3.57 in the perfect film"}, "film's_change": {"furthest_move": "Ga by 0.89 Å", "move_over_0.5_Å": "1 Ga and 4 O", "bonds_broken": "3 In–O and 3 Ga–O", "bonds_made": "2 In–O"}, "atoms_within_3.5_Å_xyz": "Ga -1.00 -0.65 -0.90; O -0.74 -1.70 0.72; In 1.50 0.16 -1.53; In 0.13 2.30 0.49; O -2.41 0.54 -1.08; O 2.09 1.77 -0.24; In 0.77 -1.54 2.27; O 0.79 1.79 2.47; O 2.78 -1.49 -0.99; O -0.50 3.04 -1.31; O -1.91 -1.84 -2.11; O 0.74 -1.98 -2.67; O -1.04 -0.70 3.18; O 2.69 -0.54 2.09", "trapped_electrons'_Kohn–Sham_level_eV": {"r²SCAN": -0.5, "HSE06": -1.04, "DD-PBE0": -1.72, "HISS": -1.57, "HSE06, relaxed": -1.14}, "formation_energy_eV": {"r²SCAN": 4.11, "HSE06": 3.75, "DD-PBE0": 3.77, "HISS": 3.99, "HSE06, relaxed": 3.73}}], "level_(+2/0)_from_the_conduction_edge_eV": {"r²SCAN": 1.49, "HSE06": 1.35, "DD-PBE0": 1.04, "HISS": 1.07, "HSE06, relaxed": 1.32}, "stable_charge_at_the_conduction_edge,_before_any_hop": {"r²SCAN": "+2", "HSE06": "+2", "DD-PBE0": "+2", "HISS": "+2", "HSE06, relaxed": "+2"}, "those_methods_agree_on_it": true, "levels_with_every_charge_at_the_chosen_site_eV": {"(+2/0)": {"r²SCAN": 0.6, "HSE06": 0.43, "DD-PBE0": 0.11, "HISS": 0.08, "HSE06, relaxed": 0.39}}, "notes": ["At charge +2, the film doesn't go back once the defect is undone, but in r²SCAN stays 0.07 eV over where it began.", "At charge 0, r²SCAN's search found a way under 0.2 eV high on which it gives electrons to the conduction band."], "note_on_the_runs": "A run of rough relaxations has up to four, with the time of all and the steps of the longest.", "run_times": ["rough r²SCAN relaxations of a search, in our DFT code, 43 runs (154 to 155 atoms): 56 to 2,227 s each on 4 vCPUs (AMD EPYC, Intel Xeon).", "relaxations with a learned potential, and not DFT, 2 runs (154 atoms): 6 s each on one shared H100.", "r²SCAN relaxation and single point, in our DFT code, 5 runs (154 to 155 atoms): 136 to 394 s each on 8 vCPUs (AMD EPYC, Intel Xeon).", "single points in HSE06, DD-PBE0, HISS, with the search for lower states, in our DFT code, 4 runs (154 to 155 atoms): 37 to 62 s each on one H100.", "HSE06 relaxation and single point, in our DFT code, 4 runs (154 to 155 atoms): 21 to 27 s each on one H100.", "the molecule O₂ in each method, in our DFT code (2 atoms): 59 s on one H200.", "r²SCAN force constants by finite differences, in our DFT code (155 atoms): 517 s on 8 vCPUs (Intel Xeon).", "single points in r²SCAN, HSE06, DD-PBE0, HISS, with the search for lower states, in our DFT code (155 atoms): 115 s on one H100.", "single points in HSE06, with the search for lower states, in our DFT code (155 atoms): 51 s on one H100."]}